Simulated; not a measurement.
{"formula": "BaCuF5", "space_group": "Immm", "property": "electric field gradients and quadrupole couplings", "method": {"name": "r²SCAN", "program": "dft", "known_error": "In our tests on 74 crystals, 83 quadrupole couplings of various elements lay typically 10% from the measured ones, and within 25% four times in five, though small ones can be far off."}, "notes": ["The gradients are for atoms at rest. Vzz is the tensor's principal value of largest size. A coupling is the size of eQVzz/h, for the isotope's tabulated quadrupole moment Q (Stone, IAEA, INDC(NDS)-0833, 2021). A site's number counts its element's sites in the structure's order."], "caution": "Some of these results are doubtful; see the notes after them.", "values": {"sites": {"Ba": {"Vzz_1e21_V_per_m2": -12.4, "asymmetry": 0.37, "isotope": "137Ba", "quadrupole_coupling_size_MHz": 70.6, "highest_NQR_line_MHz": 36.1}, "Cu": {"Vzz_1e21_V_per_m2": -30.1, "asymmetry": 0.03, "Vzz_axis": "along a", "isotope": "63Cu", "quadrupole_coupling_size_MHz": 160, "highest_NQR_line_MHz": 80.1}, "F1": {"Vzz_1e21_V_per_m2": 3.11, "asymmetry": 0.95}, "F2": {"Vzz_1e21_V_per_m2": 18.7, "asymmetry": 0.02}}}, "structure": {"cell": {"a": 4.66, "b": 5.325, "c": 7.737}, "sites": [["Ba", "2a", 0, 0, 0], ["Cu", "2c", 0.5, 0.5, 0], ["F", "2d", 0.5, 0, 0.5], ["F", "8l", 0, 0.2389, 0.3419]], "relaxed_in": "r²SCAN", "starting_structure": "a calculated one from the Alexandria database"}, "ground_state": {"method": "r²SCAN", "program": "dft", "energy_above_hull_meV_per_atom": 73, "magnetic_order": "none"}, "notes_on_the_results": {"notes": ["By Löwdin's projections, Cu's d orbitals hold 8.97 electrons, and dxy + dx²−y² − (dxz + dyz)/2 − dz² is −0.93, with z along the axis of Vzz. These counts move charge from anions to cations, so they compare only between sites with like neighbours, and to about 0.03 electron. A positive imbalance makes Vzz more positive, but uneven p orbitals, which aren't counted, often outweigh it.", "Where the asymmetry is near 1, Vzz's sign and axis say little.", "The remaining notes are on the crystal's structure and ground state.", "Another structure of this formula, one built by analogy with a form of CuMgF₅, in space group P-1, lies 49 meV per atom below the crystal.", "In r²SCAN, a gap as narrow as this crystal's is often half the real one, or less."]}, "run_times": {"this_property": ["r²SCAN single point with electric field gradients (7 atoms, 384 k-points): 10 s on 4 vCPUs (AMD EPYC).", "r²SCAN single point (7 atoms, 384 k-points): 12 s on 4 vCPUs (AMD EPYC).", "Together these used 88 vCPU-seconds."]}}